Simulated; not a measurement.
{"formula": "BaGa2(P2O7)2", "space_group": "P-1", "property": "Seebeck coefficient against doping and temperature", "of": {"carriers": "electrons"}, "method": {"name": "Boltzmann equation at a constant relaxation time, on r²SCAN's bands with spin–orbit coupling", "program": "The DFT code and BoltzTraP2 26.3.1", "known_error": "In our only tests with gaps over 1 eV in r²SCAN, on three oxides and TiCoSb, whose gaps reach 2.2 eV, it fell short of all 14 measured coefficients, typically by a third."}, "notes": ["BoltzTraP2 interpolated the bands from 285 k-points that symmetry leaves distinct, and misses further points near the edges by about 2 meV.", "Each mass is that of one parabolic band with as many electrons and the same conductivity or Seebeck coefficient.", "The values without an axis are for grains of all orientations side by side. In so low a symmetry the axes are the conductivity's principal ones, which are found anew at each doping and temperature.", "While one sign of carrier conducts, the coefficient depends on how the relaxation time changes with energy, and not on its length. The second set of values has scattering in proportion to the density of states, which in doped crystals missed measurements by more, nearly always falling short, and sometimes had the wrong sign.", "The highest power factor is sought among the dopings of 10¹⁷ to 10²¹ per cm³ that give the coefficient the carriers' own sign, and leave the Fermi level within 0.5 eV of the gap.", "Doping only moves the Fermi level in the static crystal's bands, which is crude at 10²¹ per cm³. Phonon drag and polarons are left out, and whether the crystal can be so doped or so heated isn't calculated.", "The remaining notes are on the crystal's structure and ground state.", "The gap in r²SCAN is typically 20 to 30% too narrow, by our tests."], "caution": "Some of these results are doubtful; see the notes after them.", "values": {"net_doping_per_cm3": [1e+18, 1e+19, 1e+20, 1e+21], "seebeck_coefficient_microvolt_per_K": {"300 K": [-412, -220, -72, null], "600 K": [-502, -306, -130, null], "900 K": [-556, -359, -174, null]}, "seebeck_coefficient_with_scattering_by_density_of_states_microvolt_per_K": {"300 K": [-362, -176, -46, null], "600 K": [-452, -258, -91, null], "900 K": [-504, -307, -126, null]}, "seebeck_coefficient_by_axis_microvolt_per_K": {"best conducting": {"300 K": [-412, -221, -73, null], "600 K": [-503, -307, -132, null], "900 K": [-557, -360, -176, null]}, "second": {"300 K": [-412, -220, -72, null], "600 K": [-502, -306, -131, null], "900 K": [-556, -359, -174, null]}, "third": {"300 K": [-411, -220, -72, null], "600 K": [-501, -305, -129, null], "900 K": [-553, -356, -170, null]}}, "conductivity_over_relaxation_time_1e18_per_ohm_m_s": {"300 K": [0.052, 0.52, 5.0, null], "600 K": [0.05, 0.5, 4.8, null], "900 K": [0.048, 0.48, 4.7, null]}, "conductivity_over_relaxation_time_by_axis_1e18_per_ohm_m_s": {"best conducting": {"300 K": [0.057, 0.57, 5.5, null], "600 K": [0.055, 0.55, 5.4, null], "900 K": [0.054, 0.53, 5.2, null]}, "second": {"300 K": [0.052, 0.52, 5.0, null], "600 K": [0.051, 0.5, 4.9, null], "900 K": [0.049, 0.48, 4.7, null]}, "third": {"300 K": [0.047, 0.47, 4.4, null], "600 K": [0.045, 0.45, 4.3, null], "900 K": [0.043, 0.43, 4.1, null]}}, "fermi_level_above_the_conduction_band_bottom_eV": {"300 K": [-0.06, 0.01, 0.14, null], "600 K": [-0.17, -0.05, 0.12, null], "900 K": [-0.31, -0.12, 0.1, null]}, "conductivity_mass_in_electron_masses": {"300 K": [0.54, 0.54, 0.57, null], "600 K": [0.56, 0.56, 0.58, null], "900 K": [0.58, 0.58, 0.6, null]}, "seebeck_mass_in_electron_masses": {"300 K": [0.53, 0.53, 0.54, null], "600 K": [0.54, 0.54, 0.54, null], "900 K": [0.54, 0.54, 0.55, null]}, "highest_power_factor_over_relaxation_time_1e10_W_per_m_K2_s": {"300 K": 3.0, "600 K": 8.2, "900 K": 15}, "doping_at_that_power_factor_per_cm3": {"300 K": 3e+19, "600 K": 9e+19, "900 K": 2e+20}, "seebeck_coefficient_at_that_power_factor_microvolt_per_K": {"300 K": -131, "600 K": -135, "900 K": -141}, "gap_of_these_bands_eV": 5.77}, "structure": {"cell": {"a": 6.104, "b": 6.173, "c": 7.823, "alpha": 96.6, "beta": 101.47, "gamma": 105.29}, "sites": [["Ba", "1a", 0, 0, 0], ["Ga", "2i", 0.3752, 0.6915, 0.2285], ["P", "2i", 0.1827, 0.4641, 0.8071], ["P", "2i", 0.4813, 0.2451, 0.3361], ["O", "2i", 0.0678, 0.6828, 0.2672], ["O", "2i", 0.2157, 0.6416, 0.9695], ["O", "2i", 0.2574, 0.6038, 0.6573], ["O", "2i", 0.3134, 0.3637, 0.2401], ["O", "2i", 0.3338, 0.3047, 0.841], ["O", "2i", 0.4316, 0.0159, 0.2172], ["O", "2i", 0.4672, 0.232, 0.5233]], "relaxed_in": "r²SCAN", "starting_structure": "a guess, made by putting other elements into another crystal's structure, and relaxing or resizing it with learned potentials"}, "ground_state": {"method": "r²SCAN", "program": "dft", "energy_above_hull_meV_per_atom": 0, "magnetic_order": "none"}, "notes_on_the_results": {"notes": ["The bands have a gap of 5.77 eV, against a gap of 5.77 eV without spin–orbit coupling.", "Within 0.3 eV of their bottom, the conduction bands have minima at Γ (one valley).", "A null Seebeck coefficient at one doping is where the Fermi level would lie over 0.5 eV beyond the gap, which wasn't calculated."]}, "run_times": {"this_property": ["r²SCAN+SOC single point with band energies, 3 runs (21 atoms, 45 k-points): from 42 s (bands at 74 k-points) to 86 s (bands at 180 k-points) on 16 vCPUs (AMD EPYC), summing to 2.9 min.", "BoltzTraP2, band interpolation and Boltzmann transport (21 atoms, 12 bands, 285 irreducible k-points): 7 s on 4 vCPUs (AMD EPYC).", "BoltzTraP2, band interpolation and search for valleys (21 atoms, 12 bands, 285 irreducible k-points): 3 s on 4 vCPUs (AMD EPYC).", "Together these used 47 vCPU-minutes."]}}